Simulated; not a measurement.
{"formula": "Li2BeGeSe4", "space_group": "I-4", "property": "band gap", "method": {"name": "HSE06, without phonons or spin–orbit coupling, but for the values that name the coupling", "program": "dft", "known_error": "In our tests on 150 semiconductors to which it gave 1 to 4 eV, HSE06 missed the measured gap by 0.3 eV on average, and was up to about 1 eV too narrow in ionic ones."}, "notes": ["In our tests on 16 gaps under 4 eV, HSE06 with the coupling was 0.2 eV narrower than measured on average, and it can be 1 eV narrower in an ionic crystal.", "Coordinates of k are in the reciprocal axes of the conventional cell."], "values": {"band_gap_eV": 2.86, "gap_type": "indirect", "valence_top_at": "Γ", "conduction_bottom_at": "zone-boundary point k = (0, 0, 1)", "least_direct_gap_eV": 3.23, "least_direct_gap_at": "Γ", "band_gap_with_spin_orbit_eV": 2.78}, "structure": {"cell": {"a": 5.821, "c": 10.22}, "sites": [["Li", "2a", 0, 0, 0], ["Li", "2c", 0, 0.5, 0.25], ["Be", "2b", 0, 0, 0.5], ["Ge", "2d", 0, 0.5, 0.75], ["Se", "8g", 0.2148, 0.2436, 0.6176]], "relaxed_in": "r²SCAN", "starting_structure": "a calculated one, made by putting other elements into a structure from the Materials Project or the Crystallography Open Database and relaxing it with the learned potential PET-OMat"}, "ground_state": {"method": "r²SCAN", "program": "dft", "energy_above_hull_meV_per_atom": 0, "band_gap_eV": 2.3, "magnetic_order": "none"}, "notes_on_the_results": {"notes": ["The gap with spin–orbit coupling is HSE06's, less the 0.08 eV that the coupling takes from the gap in r²SCAN on this structure."]}, "run_times": {"this_property": ["HSE06 single point with band energies (8 atoms, 4×4×4 k-mesh, bands at 3 k-points): 24 s on 16 vCPUs (AMD EPYC).", "r²SCAN+SOC single point with band energies (8 atoms, 4×4×4 k-mesh, with a search for the band edges over many further k-points): 10 s on 16 vCPUs (AMD EPYC).", "Together these used 9.1 vCPU-minutes.", "Of these, the runs added for a study of the band edges with spin–orbit coupling (methods run: r²SCAN+SOC) used 2.7 vCPU-minutes.", "A calculation may also rest on runs that weren't added for it."]}}